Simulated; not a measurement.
{"formula": "Y3Ga5O12", "space_group": "Ia-3d", "property": "electronic permittivity and Born charges", "method": {"name": "HSE06 perturbation theory, with the ions held, on the structure from r²SCAN", "program": "dft", "known_error": "In our tests of HSE06 on 19 crystals without moments, the electronic permittivity was typically 2% from the measured one, and at worst 35% too low."}, "notes": ["The indices and the reflectance, at normal incidence, hold well below the gap and above the vibrations, and the polarisability is by Clausius and Mossotti's relation.", "Tensors have x along a and y in the plane of a and b, and a Born tensor is that of the atom at its site's listed position, with a row for each direction of the field. An element's sites are numbered in the structure's order.", "The structure's stability wasn't tested in HSE06.", "The remaining notes are on the crystal's structure and ground state.", "The gap in r²SCAN is typically 20 to 30% too narrow, by our tests."], "structure": {"cell": {"a": 12.282}, "sites": [["Y", "24c", 0.125, 0, 0.25], ["Ga", "16a", 0, 0, 0], ["Ga", "24d", 0.375, 0, 0.25], ["O", "96h", 0.0276, 0.0552, 0.6499]], "relaxed_in": "r²SCAN", "starting_structure": "a measured one from the Crystallography Open Database"}, "values": {"electronic_permittivity": 3.66, "refractive_index": 1.91, "principal_refractive_indices": [1.912, 1.912, 1.912], "birefringence": 0.0, "reflectance_below_the_gap": 0.098, "electronic_polarisability_Å3_per_formula_unit": 26.0, "electronic_permittivity_tensor": [[3.66, 0, 0], [0, 3.66, 0], [0, 0, 3.66]], "born_charges_e": [{"site": "Y", "mean": 3.75, "tensor": [[3.83, 0, 0], [0, 3.71, -0.07], [0, -0.07, 3.71]]}, {"site": "Ga1", "mean": 3.35, "tensor": [[3.35, 0, 0.2], [0.2, 3.35, 0], [0, 0.2, 3.35]]}, {"site": "Ga2", "mean": 2.78, "tensor": [[3.13, 0, 0], [0, 2.61, -0.06], [0, 0.06, 2.61]]}, {"site": "O", "mean": -2.19, "tensor": [[-2.12, 0.01, -0.13], [0.09, -2.06, 0.18], [-0.17, 0.15, -2.39]]}]}, "measured": ["The measured refractive index is 1.916, for light of 1,086.7 nm, by minimum deviation, on a single crystal (Holton et al., AFML-TR-74-126, 1974).", "An index that is measured with visible or near-infrared light lies above its long-wavelength limit, and the more so the nearer the light is to the gap.", "Measured: electronic permittivity 3.72 (garnet).", "Measured: refractive index 1.93 (single crystal, at 633 nm)."], "ground_state": {"method": "r²SCAN", "program": "dft", "energy_above_hull_meV_per_atom": 0, "magnetic_order": "none"}, "run_times": {"this_property": ["HSE06 single point (80 atoms, 2×2×2 k-mesh): 64 s on 16 vCPUs (AMD EPYC).", "HSE06 DFPT permittivity and Born charges with their ground state (80 atoms, 2×2×2 k-mesh): 13 min on 32 vCPUs (AMD EPYC).", "Together these used 7.3 vCPU-hours."]}}